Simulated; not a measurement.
{"formula": "LaFe2Si", "space_group": "R-3m", "property": "Bader charges", "method": {"name": "r²SCAN, with Bader's analysis of the density", "program": "our DFT code", "known_error": "In our tests on over 100 crystals, our DFT code's and VASP's mean charges of an element differed by 0.01 e in the median, and by about 0.3 e at most, in perchlorates, where our DFT code's match a calculation with all the electrons."}, "notes": ["A Bader charge is not an oxidation state: in a salt it's usually smaller, and in an alloy it also counts how the atoms share the space.", "Our own script averages the atoms' charges, and gives any maximum of the density on a bond between two like atoms of a non-metal or metalloid to those atoms.", "Electrons between the atoms, as in an electride, count as an atom's unless the density has a maximum there.", "The remaining notes are on the crystal's structure and ground state.", "r²SCAN puts the magnetic metals Cr, Fe and Co too low in energy beside many of their compounds, so one that has been made can seem unstable, most of all where that element is among its competing phases.", "r²SCAN can give a metal moments that are too large, or that the real one lacks, and can choose the wrong order."], "structure": {"cell": {"a": 4.093, "c": 15.619}, "sites": [["La", "3a", 0, 0, 0], ["Fe", "6c", 0, 0, 0.1847], ["Si", "3b", 0, 0, 0.5]], "relaxed_in": "r²SCAN", "starting_structure": "a calculated one from the Alexandria database"}, "values": {"mean_charges_e": {"La": 1.38, "Fe": -0.39, "Si": -0.59}, "mean_basin_volumes_Å3": {"La": 24.4, "Fe": 15.9, "Si": 19.3}}, "ground_state": {"method": "r²SCAN", "program": "our DFT code", "energy_above_hull_meV_per_atom": 155, "magnetic_order": "antiferromagnetic"}, "run_times": {"this_property": ["Our DFT code, r²SCAN single point with Bader charges (8 atoms, 2,000 k-points, spin-polarised): 46 s on 16 vCPUs (Intel Xeon)."]}}